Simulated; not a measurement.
{"formula": "TaNb3Ru4", "space_group": "P4/mmm", "property": "Bader charges", "method": {"name": "r²SCAN, with Bader's analysis of the density", "program": "our DFT code", "known_error": "In our tests on over 100 crystals, our DFT code's and VASP's mean charges of an element differed by 0.01 e in the median, and by about 0.3 e at most, in perchlorates, where our DFT code's match a calculation with all the electrons."}, "notes": ["Sites are numbered by element in the order of the structure's list, and are given only where an element's atoms differ by 0.05 e or more.", "A Bader charge is not an oxidation state: in a salt it's usually smaller, and in an alloy it also counts how the atoms share the space.", "Our own script averages the atoms' charges, and gives any maximum of the density on a bond between two like atoms of a non-metal or metalloid to those atoms.", "Electrons between the atoms, as in an electride, count as an atom's unless the density has a maximum there.", "The values leave out spin–orbit coupling."], "structure": {"cell": {"a": 3.047, "c": 13.658}, "sites": [["Ta", "1a", 0, 0, 0], ["Nb", "1b", 0, 0, 0.5], ["Nb", "2g", 0, 0, 0.25], ["Ru", "2h", 0.5, 0.5, 0.1151], ["Ru", "2h", 0.5, 0.5, 0.3842]], "relaxed_in": "r²SCAN", "starting_structure": "a calculated one from the Alexandria database"}, "values": {"mean_charges_e": {"Ta": 1.31, "Nb": 1.1, "Ru": -1.15}, "charges_of_unlike_sites_e": {"Nb1": 1.23, "Nb2": 1.03}, "mean_basin_volumes_Å3": {"Ta": 12.6, "Nb": 13.7, "Ru": 18.3}}, "ground_state": {"method": "r²SCAN", "program": "our DFT code", "energy_above_hull_meV_per_atom": 61, "magnetic_order": "none"}, "run_times": {"this_property": ["Our DFT code, r²SCAN single point with Bader charges (8 atoms, 676 k-points): 30 s on 4 vCPUs (Intel Xeon)."]}}